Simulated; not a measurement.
{"formula": "Zn2SnSe4", "space_group": "I-4", "property": "point defect", "of": {"defect": "N on Se's site"}, "method": {"name": "r²SCAN+rVV10 supercell at one k-point, searched from several starting structures in PBEsol, corrected for its size, and set against HSE06's band edges", "program": "VASP 6.6.1, with our DFT code for the band edges and the permittivity, and pydefect 0.10.1 for the correction", "known_error": "Twenty-four acceptors' levels were 0.26 eV from measured ones on average, and mostly too deep, and localised holes were up to 0.8 eV too deep; formation energies were 0.5 eV off for Schottky and Frenkel pairs, nearly all in halides, and a like calculation of neutral oxygen vacancies was 0.8 eV off."}, "notes": ["Charges from +1 to −1 were calculated, in a supercell of 56 atoms whose images lie 11.2 Å apart. There, at one mean-value k-point, away from Γ, VASP relaxed ten defect structures with PBEsol, and then, with r²SCAN+rVV10, the best at each charge that the defect held. A relaxation stops, often at its first step in the second functional, once it is predicted to gain under 4 meV more in the first or 8 meV in the second, and that gain is counted. One that runs out of steps may have up to 50 meV left. The size correction (after Kumagai and Oba) uses a static permittivity of 10.3 to 10.5 by axis.", "N₂ is taken as no richer than at 1000 K and 1 bar, and all else is at 0 K.", "Only the nearest neighbours are listed, so longer bonds may be left out.", "The remaining notes are on the crystal's structure and ground state.", "The gap in r²SCAN+rVV10 is typically 20 to 30% too narrow, by our tests.", "With spin–orbit coupling a gap in r²SCAN+rVV10 is usually too narrow, so it needn't be nearer the real one than the gap without."], "caution": "Some of these results are doubtful; see the notes after them.", "structure": {"cell": {"a": 5.586, "c": 11.244}, "sites": [["Zn", "2a", 0, 0, 0], ["Zn", "2c", 0, 0.5, 0.25], ["Sn", "2b", 0, 0, 0.5], ["Se", "8g", 0.2277, 0.2586, 0.8634]], "relaxed_in": "r²SCAN+rVV10", "starting_structure": "a calculated one from the Alexandria database"}, "values": {"host_band_gap_eV": 1.77, "stable_charges": [0, -1], "further_charges_may_be_stable": true, "transition_levels": [{"charges": "0/-1", "above_valence_band_eV": 0.7, "below_conduction_band_eV": 1.07, "kind": "hole localised at the defect"}], "formation_energy_with_fermi_level_at_valence_band_top_eV": {"0": 3.43, "-1": 4.12}, "formation_energy_with_fermi_level_in_mid_gap_eV": 3.24, "growth_for_these_energies": {"favours_the_defect": "most", "chemical_potentials_from_elements_at_0_K_eV": {"N": -1.03, "Se": -0.37}, "in_equilibrium_with": ["the phases into which the crystal would decompose, in its place", "N₂ gas at 1000 K and 1 bar", "solid SnSe₂ from the Materials Project", "solid SnSe from the Materials Project"]}, "unpaired_electrons": {"0": 1, "-1": 0}, "capture_of_a_carrier": {"charge_before": 0, "captures": "electron", "zero_phonon_line_eV": 1.07, "relaxation_energy_eV": 0.33, "mean_phonon_energy_meV": 29, "huang_rhys_factor": 11.4, "classical_barrier_to_nonradiative_capture_eV": 0.42, "emission_peak_if_radiative_eV": 0.74, "emission_width_at_300_K_eV": 0.32}}, "ground_state": {"method": "r²SCAN+rVV10", "program": "our DFT code", "energy_above_hull_meV_per_atom": 27, "magnetic_order": "none"}, "notes_on_the_results": {"notes": ["Aligned by the mean electrostatic potential, HSE06's valence-band top lies 0.29 eV below r²SCAN+rVV10's, and its conduction-band bottom 0.23 eV above r²SCAN+rVV10's, whose gap is 1.25 eV with the supercell's settings. These values leave out spin–orbit coupling, which narrows the ground state's gap by 0.11 eV. Unless it is said below, a deep level stays put while those edges move, so its depth changes by that edge's shift.", "At the level (0/−1) the hole is localised on a single N (one with 1 Sn and 2 Zn neighbours). Its energy is taken from the orbital that it empties, in the distorted cell with that orbital filled, since r²SCAN would spread it out, and moves with the valence-band top from r²SCAN to HSE06. It isn't known whether the defect can turn positive, since no starting structure put a second hole into the first one's distortion.", "At a charge of −1, it has 2 Zn at 1.92 Å and 1 Sn at 1.99 Å, where Se had 2 Zn at 2.46 Å and 1 Sn at 2.55 Å, and lies 0.5 Å off the site. At a charge of 0 the defect has the localised hole. 63% of its orbital is on one N, with 8% on one Se nearby. The N's 2 bonds to Zn, of 1.92 Å, lengthen by 0.05 Å, and its bond to Sn, of 1.99 Å, lengthens by 0.09 Å.", "These energies put the crystal 27 meV per atom above its competing phases of other formulas, which is within the functional's error, so it is taken as level with them, which narrows the chemical potentials' range or fixes them.", "At a charge of 0 the defect can capture an electron from the conduction-band bottom, which frees 1.07 eV. The atoms then move, by 2.4 amu^½ Å in mass-weighted distance, and give 0.33 eV to phonons, so the emission peaks at 0.74 eV. Of that relaxation, 0.07 eV is the correction for the cell's size, mostly for the ions' polarisation beyond it. The motion and its forces are only those within the cell. By the forces that set off that motion, the phonons' mean energy is 29 meV, and so the Huang–Rhys factor is 11. That makes the band 0.23 eV wide at half its height in the cold, and 0.32 eV at 300 K. The two states' parabolas cross 0.42 eV up, which is the classical barrier to capture without light. Any error in HSE06's gap passes into these energies. Stiff modes rule the phonons' mean energy, so the Huang–Rhys factor is a lower bound. In our tests in GaN, this method's emission peaks were 0.15 to 0.9 eV too low.", "With the Fermi level at the valence-band top, the formation energy is 5.35 eV at a charge of +1. By these runs that charge is never stable, and in a larger cell the defect may not keep it.", "Another form of this crystal is 2 meV per atom lower, so this one may be unstable to a distortion that this supercell can't hold."]}, "run_times": {"this_property": ["Our DFT code, r²SCAN single point, 2 runs (7 atoms): 6 s (4×4×4 k-mesh) and 11 s (245 k-points) on 4 vCPUs (AMD EPYC).", "Our DFT code, r²SCAN single point with band energies, 3 runs (7 atoms): from 7 s (4×4×4 k-mesh, bands at 3 k-points) to 11 s (4×4×4 k-mesh, bands at 49 k-points) on 4 vCPUs (AMD EPYC), summing to 26 s.", "Our DFT code, HSE06 single point with band energies (7 atoms, 5×5×5 k-mesh, bands at 2 k-points): 86 s on 16 vCPUs (AMD EPYC).", "Our DFT code, r²SCAN DFPT Γ-point phonons, permittivity and Born charges with their ground state (7 atoms, 128 k-points, further k-points of its own for the field's response): 49 s on 16 vCPUs (AMD EPYC).", "pydefect, finite-size charge corrections, 16 runs: 2 to 4 s each on 4 vCPUs (AMD EPYC), summing to 42 s.", "Its runs, timed or not, include those on the perfect crystal, and any on an element, but not those behind its hull of competing phases."]}}